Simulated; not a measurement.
{"formula": "Sr2AuAl", "space_group": "P2_1/m", "property": "electric field gradients and quadrupole couplings", "method": {"name": "r²SCAN", "program": "dft", "known_error": "These runs use's own PAW data, which differ from the ground state's."}, "notes": ["The gradients are for atoms at rest. Vzz is the tensor's principal value of largest size. A coupling is the size of eQVzz/h, for the isotope's tabulated quadrupole moment Q (Stone, IAEA, INDC(NDS)-0833, 2021). A site's number counts its element's sites in the structure's order.", "Spin–orbit coupling is left out, which can move the gradients at and beside Au. In our tests it moved some heavy elements' by next to nothing, and Bi's in Bi₂Se₃ by over half."], "caution": "Some of these results are doubtful; see the notes after them.", "structure": {"cell": {"a": 6.151, "b": 4.514, "c": 9.345, "beta": 102.56}, "sites": [["Sr", "2e", 0.2124, 0.25, 0.4268], ["Sr", "2e", 0.7225, 0.25, 0.9268], ["Au", "2e", 0.1673, 0.25, 0.7772], ["Al", "2e", 0.6716, 0.25, 0.2736]], "relaxed_in": "r²SCAN", "starting_structure": "a calculated one from the Alexandria database"}, "values": {"sites": {"Sr1": {"Vzz_1e21_V_per_m2": -3.58, "asymmetry": 0.14, "isotope": "87Sr", "quadrupole_coupling_size_MHz": 26.4, "highest_NQR_line_MHz": 4.39}, "Sr2": {"Vzz_1e21_V_per_m2": -2.72, "asymmetry": 0.22, "isotope": "87Sr", "quadrupole_coupling_size_MHz": 20.0, "highest_NQR_line_MHz": 3.33}, "Au": {"Vzz_1e21_V_per_m2": -23.3, "asymmetry": 0.06, "Vzz_axis": "along b", "isotope": "197Au", "quadrupole_coupling_size_MHz": 308, "highest_NQR_line_MHz": 154}, "Al": {"Vzz_1e21_V_per_m2": 1.1, "asymmetry": 0.12, "isotope": "27Al", "quadrupole_coupling_size_MHz": 3.89, "highest_NQR_line_MHz": 1.16}}}, "ground_state": {"method": "r²SCAN", "program": "dft", "energy_above_hull_meV_per_atom": 40, "magnetic_order": "none"}, "notes_on_the_results": {"notes": ["At Au, a coarser mesh of k-points changes the gradient by 9%.", "By Löwdin's projections in the DFT code, Au's d orbitals hold 9.64 electrons, and dxy + dx²−y² − (dxz + dyz)/2 − dz² is +0.06, with z along the axis of Vzz. These counts move charge from anions to cations, so they compare only between sites with like neighbours, and to about 0.03 electron. A positive imbalance makes Vzz more positive, but uneven p orbitals, which aren't counted, often outweigh it.", "The gradient at Au is less sure than the known error says. Those of linear gold(I) were 11 to 38% too small, and those of square-planar gold(III) up to 1.9 mm/s off, most of all where the measured one is near zero.", "At Sr1, Sr2 and Al, a coarser mesh of k-points may change the gradient by up to a quarter, or by 0.04 × 10²¹ V/m² where it is small."]}, "run_times": {"this_property": ["r²SCAN single point with electric field gradients (8 atoms, 1,512 k-points): 1.8 min on 4 vCPUs (Intel Xeon).", "r²SCAN single point with electric field gradients on a coarser k-mesh as a check (8 atoms, 756 k-points): 1.9 min on 4 vCPUs (Intel Xeon).", "r²SCAN single point (8 atoms, 336 k-points): 12 s on 16 vCPUs (AMD EPYC).", "Together these used 18 vCPU-minutes."]}}